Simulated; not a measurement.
{"formula": "EuY3V4O16", "space_group": "C222", "property": "relaxed structure and formation energy", "method": {"name": "r²SCAN", "program": "dft", "known_error": "On oxides and halides in our tests, it missed measured formation enthalpies by 0.07 eV per atom and volumes by 1% on average. Its competing phases and elements may have used any of our builds. Put on one zero, their energies agreed within 0.13 meV per atom in nine of ten, but about one magnetic run in fifty ended in another state."}, "notes": ["A learned potential took the relaxation's first steps, and DFT finished it. No distortion of lower symmetry was looked for, except any that an order of spins or orbitals brings, so the crystal may be unstable against one.", "The hull is built from a list of measured and predicted phases of these elements, in the same method. Most of those were relaxed by a learned potential and then loosely by DFT, which in a few left the potential's cell as it was.", "In our tests the cohesive energies of 22 transition metals missed by 0.4 eV per atom on average, and a compound carries its elements' errors in proportion.", "A label such as Y1 counts that element's sites, in the structure's order.", "Our list of phases has no other structure of this formula, so none was compared.", "r²SCAN puts Eu's filled 4f levels too high, which narrows the gap of a compound of divalent Eu or closes it, and its volume can be 5% too small. It also binds trivalent Eu too weakly, by about 0.6 eV for each Eu atom beyond its usual error, in our test against measurement.", "Beside the open 4f shell of trivalent Ce, Eu or Yb, the gap in r²SCAN usually opens at the 4f levels, and was 4 to 8 times too narrow in our tests on five oxides.", "r²SCAN can choose the wrong magnetic order, or give one to a crystal that really has none."], "caution": "Some of these results are doubtful; see the notes after them.", "structure": {"cell": {"a": 6.303, "b": 10.108, "c": 10.137}, "sites": [["Eu", "2a", 0, 0, 0], ["Y", "2c", 0.5, 0, 0.5], ["Y", "4k", 0.25, 0.25, 0.2516], ["V", "2b", 0, 0.5, 0], ["V", "2d", 0, 0, 0.5], ["V", "4k", 0.25, 0.25, 0.7468], ["O", "8l", 0.0752, 0.1593, 0.838], ["O", "8l", 0.0766, 0.3424, 0.656], ["O", "8l", 0.1707, 0.4069, 0.092], ["O", "8l", 0.1731, 0.0919, 0.4083]], "relaxed_in": "r²SCAN", "before_relaxation": {"source": "a guess, made by putting other elements into another crystal's structure, and relaxing or resizing it with learned potentials", "space_group": "C222", "cell": {"a": 6.312, "b": 10.144, "c": 10.148}, "sites": [["Eu", "2a", 0, 0, 0], ["Y", "2c", 0.5, 0, 0.5], ["Y", "4k", 0.25, 0.25, 0.2513], ["V", "2b", 0, 0.5, 0], ["V", "2d", 0, 0, 0.5], ["V", "4k", 0.25, 0.25, 0.746], ["O", "8l", 0.0751, 0.1596, 0.8382], ["O", "8l", 0.0749, 0.3427, 0.6554], ["O", "8l", 0.1711, 0.4067, 0.0928], ["O", "8l", 0.1737, 0.0919, 0.4078]]}}, "values": {"formation_energy_eV_per_atom": -3.215, "energy_above_hull_meV_per_atom": 1, "cohesive_energy_eV_per_atom": 6.49, "band_gap_eV": 0.74, "density_g_per_cm3": 4.52, "volume_Å3_per_atom": 13.45, "magnetic_order": "ferromagnetic", "kind_of_order_is_decided_in_this_method": false, "net_moment_μB_per_formula_unit": 6.0, "dimensions_of_bonding": 3, "is_polar": false, "nearest_neighbours_Å": {"V–O": 1.71, "Y–O": 2.3, "Eu–O": 2.35}, "neighbours": {"Eu": "8 O (4 at 2.35 and 4 at 2.46 Å)", "Y1 and Y2": "8 O at 2.30 to 2.45 Å", "V1, V2 and V3": "4 O at 1.71 Å [VO₄ tetrahedron, angles 100 to 115°]", "O1 and O3": "1 V at 1.71 Å, 1 Eu at 2.35 to 2.46 Å and 1 Y at 2.32 to 2.42 Å", "O2 and O4": "1 V at 1.71 Å and 2 Y at 2.30 to 2.45 Å"}, "shortest_distances_of_other_pairs_Å": {"Eu–V": 3.15, "Y–V": 3.15, "V–V": 3.89, "Y–Y": 3.9, "Eu–Y": 3.92}, "lowest_mixture_of_other_formulas": [{"formula": "YVO4", "space_group": "I4_1/amd", "share_of_atoms": 0.667, "formation_energy_eV_per_atom": -3.294, "structure_is_from": "the Materials Project"}, {"formula": "Eu3YV4O16", "space_group": "C222", "share_of_atoms": 0.333, "formation_energy_eV_per_atom": -3.058, "structure_is_by_analogy": true}], "energy_above_that_mixture_meV_per_atom": 1}, "notes_on_the_results": {"notes": ["Another state ties with parallel spins, which are shown by convention.", "The lowest orders that were compared lie within 1 meV per magnetic atom of each other, so in this method the crystal would order only below about 10 K, if at all, unless other pairs of spins couple more strongly.", "Through its 8 O, Eu shares edges with 4 Y and 2 V, and corners with 4 V. Through its 8 O, Y1 shares edges with 4 Y and 2 V, and corners with 4 V. Through its 8 O, Y2 shares edges with 2 Eu, 2 Y and 2 V, and corners with 4 V. Through its 4 O, V1 shares edges with 2 Eu, and corners with 4 Y. Through its 4 O, V2 shares edges with 2 Y, and corners with 4 Y. Through its 4 O, V3 shares edges with 2 Y, and corners with 2 Eu and 2 Y.", "The formation energy is relative to distorted bcc Eu (antiferromagnetic in r²SCAN), hcp Y (ferromagnetic in r²SCAN, unlike the real metal; the moments lower that metal by about 40 meV per Y atom), bcc V and O₂ molecules.", "The relaxed crystal is itself among the listed phases, one built by analogy with a form of GdY₃V₄O₁₆.", "Its Eu has a moment of about 6 μB, which marks it as trivalent, or nearly so. The real trivalent ion has no moment in its ground state, since its orbital moment, which is left out here, cancels its spin. r²SCAN also puts its one empty majority-spin 4f level at or just above the Fermi level, which closes any real gap or makes it far too narrow.", "The magnetic order is undecided, since the lowest states are too close to rank with confidence.", "The gap depends on the order: in r²SCAN and on the same k-points, another state, with opposed spins and no net moment, has a gap that is 0.06 eV wider.", "Whether the band gap is direct is left open, since the calculated cell is nearly 2 copies of a smaller one, whose bands it folds together."]}, "run_times": {"relaxation_and_ground_state": ["The learned potential PET-OMat, first guess at the structure, which DFT may not use (24 atoms): 10 s on 4 vCPUs (Intel Xeon).", "r²SCAN single point, 2 runs (24 atoms, spin-polarised): 40 s (32 k-points) and 49 s (48 k-points, light settings) on 4 vCPUs (Intel Xeon).", "r²SCAN single point, 10 runs (spin-polarised): from 18 s (24 atoms, 64 k-points, light settings) to 2.2 min (48 atoms, 72 k-points) on 16 vCPUs (Intel Xeon), summing to 8.1 min.", "r²SCAN relaxation (24 atoms, 75 k-points, spin-polarised, 6 steps): 35 s on 16 vCPUs (Intel Xeon).", "r²SCAN single point with band energies, 2 runs (24 atoms, 144 k-points, spin-polarised): 71 s (bands at 45 k-points) and 89 s (bands at 96 k-points) on 16 vCPUs (Intel Xeon).", "Together these used 3.1 vCPU-hours."]}}